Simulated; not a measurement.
{"series": "C in place of Si at the dislocations of Si", "what_changes": "the dislocation", "about": "These values are gathered from the members' own records, and the series may have further members that aren't given here. A pair of members is compared in the methods that have both. The methods disagree on it if two put it in opposite orders, each by more than any stated margin, and it's otherwise too close to tell if one is within that margin. Signs are counted likewise. A percentage is null where the mean size is within the margin. Agreement between methods doesn't show that they're right.", "quantities": [{"quantity": "the binding energy at the best place found, with the Fermi level at mid-gap unless a note says otherwise, in eV (positive for attraction)", "methods_and_checks": ["Plane-wave PAW DFT, on periodic arrays of dislocations 1 to 4 nm apart. r²SCAN relaxed the structures, and the other methods are single points. This kind of calculation missed its small check against measurements. In Si, r²SCAN binds neutral O 44% and neutral B 90% more strongly than measured, and neutral Au 53% more weakly, though measurements average over sites. A weaker check of sites, mostly against images of nitride alloys, passed with 9 of 10: in eight cases in GaN, AlN and diamond (four from one experiment) r²SCAN puts the solute on the observed side of the core, as its size alone would, and in GaN it picks the dislocation that gathers more Al, but not the one that gathers more Mg. Binding energies in other hosts, and the charge levels, are unchecked."], "members": [{"member": "30° Shockley partial", "r²SCAN": 0.64, "HSE06": 0.66, "dielectric-dependent r²SCAN hybrid": 0.66}, {"member": "90° Shockley partial (double period)", "r²SCAN": 0.9, "HSE06": 0.93, "dielectric-dependent r²SCAN hybrid": 0.92}, {"member": "90° Shockley partial (single period)", "r²SCAN": 0.94, "HSE06": 0.97, "dielectric-dependent r²SCAN hybrid": 0.97}, {"member": "Frank partial of interstitial type", "r²SCAN": 1.65, "HSE06": 1.69, "dielectric-dependent r²SCAN hybrid": 1.69}, {"member": "Frank partial of vacancy type", "r²SCAN": 1.7, "HSE06": 1.74, "dielectric-dependent r²SCAN hybrid": 1.74}, {"member": "perfect 60° dislocation (glide set)", "note": "In r²SCAN the clean cell would itself take up charge at that Fermi level, so the neutral line isn't the true reference there.", "r²SCAN": 1.33, "HSE06": 1.37, "dielectric-dependent r²SCAN hybrid": 1.37}, {"member": "Lomer edge dislocation", "note": "Its record lists doubts.", "r²SCAN": 1.87, "HSE06": 1.9, "dielectric-dependent r²SCAN hybrid": 1.91}, {"member": "perfect screw dislocation (glide set)", "r²SCAN": 0.28, "HSE06": 0.29, "dielectric-dependent r²SCAN hybrid": 0.29}], "agreement": {"margin": 0.03, "all methods": {"on_each_member's_sign": {"agree": 8, "disagree": 0}, "on_each_pair's_order": {"agree": 28, "disagree": 0}}, "HSE06 against r²SCAN": {"on_each_member's_sign": {"agree": 8, "disagree": 0}, "on_each_pair's_order": {"agree": 28, "disagree": 0}, "mean_difference": 0.03, "mean_absolute_difference_as_percent_of_the_mean_size": 2.6, "mean_absolute_difference_in_changes_between_members_as_percent_of_their_mean_size": 1.8}, "dielectric-dependent r²SCAN hybrid against r²SCAN": {"on_each_member's_sign": {"agree": 8, "disagree": 0}, "on_each_pair's_order": {"agree": 28, "disagree": 0}, "mean_difference": 0.03, "mean_absolute_difference_as_percent_of_the_mean_size": 2.6, "mean_absolute_difference_in_changes_between_members_as_percent_of_their_mean_size": 2.0}}}]}